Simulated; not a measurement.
{"series": "Defects between the atoms in GaAs, at a charge of −1, as scatterers of heat", "what_changes": "the guest", "about": "These values are gathered from the members' own records, and the series may have further members that aren't given here. A pair of members is compared in the methods that have both. The methods disagree on it if two put it in opposite orders, each by more than any stated margin, and it's otherwise too close to tell if one is within that margin. Signs are counted likewise. A percentage is null where the mean size is within the margin. Agreement between methods doesn't show that they're right.", "quantities": [{"quantity": "the thermal resistivity that 1e20 defects per cm³ add at 300 K, in m K/kW", "methods_and_checks": ["Each value is from VASP's force constants in that method, our T-matrix for one defect, and phono3py's Boltzmann equation, with our own sum over the three lowest branches. HSE06 and PBEsol take part of their force constants from r²SCAN, so the three aren't independent. Scattering by free carriers is left out, and for dopants that give them the measured added resistivity is typically four times r²SCAN's. For other impurities r²SCAN's is typically off by a factor of 1.6, either way. Both missed our pass mark of 1.5. Defects nearly always lower the conductivity, so the tally of signs says little here."], "members": [{"member": "H", "r²SCAN": 17.7, "HSE06": 16.4, "PBEsol": 20.3}, {"member": "B", "r²SCAN": 38.3, "HSE06": 35.7, "PBEsol": 42.9}, {"member": "N", "note": "It's rough in r²SCAN and HSE06, for a reason that its own record gives.", "r²SCAN": 29.7, "HSE06": 26.0}, {"member": "F", "r²SCAN": 17.0, "HSE06": 16.0, "PBEsol": 17.3}, {"member": "P", "r²SCAN": 28.4, "HSE06": 25.9, "PBEsol": 31.3}], "agreement": {"all methods": {"on_each_member's_sign": {"agree": 5, "disagree": 0}, "on_each_pair's_order": {"agree": 10, "disagree": 0}}, "HSE06 against r²SCAN": {"on_each_member's_sign": {"agree": 5, "disagree": 0}, "on_each_pair's_order": {"agree": 10, "disagree": 0}, "mean_difference": -2.22, "mean_absolute_difference_as_percent_of_the_mean_size": 8.5, "mean_absolute_difference_in_changes_between_members_as_percent_of_their_mean_size": 12.3}, "PBEsol against r²SCAN": {"on_each_member's_sign": {"agree": 4, "disagree": 0}, "on_each_pair's_order": {"agree": 6, "disagree": 0}, "mean_difference": 2.6, "mean_absolute_difference_as_percent_of_the_mean_size": 10.3, "mean_absolute_difference_in_changes_between_members_as_percent_of_their_mean_size": 17.7}}}, {"quantity": "the fall in the conductivity, as a mean over directions, at 300 K with 1e20 defects per cm³, in per cent", "methods_and_checks": ["Each value is from VASP's force constants in that method, our T-matrix for one defect, and phono3py's Boltzmann equation, with our own sum over the three lowest branches. HSE06 and PBEsol take part of their force constants from r²SCAN, so the three aren't independent. Scattering by free carriers is left out, and for dopants that give them the measured added resistivity is typically four times r²SCAN's. For other impurities r²SCAN's is typically off by a factor of 1.6, either way. Both missed our pass mark of 1.5. Defects nearly always lower the conductivity, so the tally of signs says little here."], "members": [{"member": "H", "r²SCAN": 43.3, "HSE06": 43.5, "PBEsol": 42.9}, {"member": "B", "r²SCAN": 62.3, "HSE06": 62.6, "PBEsol": 61.3}, {"member": "N", "note": "It's rough in r²SCAN and HSE06, for a reason that its own record gives.", "r²SCAN": 56.2, "HSE06": 54.9}, {"member": "F", "r²SCAN": 42.3, "HSE06": 43.0, "PBEsol": 38.9}, {"member": "P", "r²SCAN": 55.0, "HSE06": 54.8, "PBEsol": 53.6}], "agreement": {"margin": 1.0, "all methods": {"on_each_member's_sign": {"agree": 5, "disagree": 0}, "on_each_pair's_order": {"agree": 8, "disagree": 0, "too_close_to_tell": 2}}, "HSE06 against r²SCAN": {"on_each_member's_sign": {"agree": 5, "disagree": 0}, "on_each_pair's_order": {"agree": 8, "disagree": 0, "too_close_to_tell": 2}, "mean_difference": -0.06, "mean_absolute_difference_as_percent_of_the_mean_size": 1.0, "mean_absolute_difference_in_changes_between_members_as_percent_of_their_mean_size": 8.5}, "PBEsol against r²SCAN": {"on_each_member's_sign": {"agree": 4, "disagree": 0}, "on_each_pair's_order": {"agree": 5, "disagree": 0, "too_close_to_tell": 1}, "mean_difference": -1.55, "mean_absolute_difference_as_percent_of_the_mean_size": 3.1, "mean_absolute_difference_in_changes_between_members_as_percent_of_their_mean_size": 13.1}}}]}